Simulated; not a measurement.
{"formula": "Y3Ru2Au", "space_group": "P4/mmm", "property": "relaxed structure and formation energy", "method": {"name": "r²SCAN", "program": "dft", "known_error": "On alloys and other crystals with few anions or none in our tests, it missed measured formation enthalpies by 0.05 eV per atom and volumes by 1.5% on average. Its competing phases and elements may have used one too. Put on one zero, their energies agreed within 0.13 meV per atom in nine of ten, but about one magnetic run in fifty ended in another state."}, "notes": ["A learned potential took the relaxation's first steps, and DFT finished it. No distortion of lower symmetry was looked for, except any that an order of spins or orbitals brings, so the crystal may be unstable against one.", "The values with spin–orbit coupling rest on a further run, with no atom moved. All the others leave it out.", "The hull is built from a list of measured and predicted phases of these elements, in the same method. Most of those were relaxed by a learned potential and then loosely by DFT, which in a few left the potential's cell as it was.", "In our tests the cohesive energies of 22 transition metals missed by 0.4 eV per atom on average, and a compound carries its elements' errors in proportion.", "The states at the Fermi level are averaged over about 0.1 eV.", "A label such as Y1 counts that element's sites, in the structure's order.", "The formation energy is relative to hcp Y (ferromagnetic in r²SCAN, unlike the real metal; the moments lower it by about 40 meV per atom), hcp Ru and fcc Au.", "Our list of phases has no other structure of this formula, so none was compared."], "values": {"formation_energy_eV_per_atom": -0.555, "energy_above_hull_meV_per_atom": 0, "cohesive_energy_eV_per_atom": 5.28, "band_gap_eV": 0.0, "states_at_fermi_level_per_eV_per_atom": 0.49, "unenhanced_sommerfeld_coefficient_mJ_per_K2_per_mol_of_atoms": 1.16, "density_g_per_cm3": 8.9, "volume_Å3_per_atom": 20.69, "magnetic_order": "none", "formation_energy_with_spin_orbit_eV_per_atom": -0.559, "band_gap_with_spin_orbit_eV": 0.0, "states_at_fermi_level_with_spin_orbit_per_eV_per_atom": 0.51, "dimensions_of_bonding": 3, "is_polar": false, "nearest_neighbours_Å": {"Y–Ru": 2.91, "Y–Au": 3.1}, "neighbours": {"Y1": "8 Ru at 2.99 Å and 6 Y (2 at 3.34 and 4 at 3.43 Å)", "Y2": "4 Ru at 2.91 Å, 4 Au at 3.10 Å and 5 Y (1 at 3.34 and 4 at 3.43 Å)", "Ru": "8 Y (4 at 2.91 and 4 at 2.99 Å), 5 Ru (4 at 3.43 and 1 at 3.47 Å) and 1 Au at 3.53 Å", "Au": "8 Y at 3.10 Å, 4 Au at 3.43 Å and 2 Ru at 3.53 Å"}, "lowest_mixture_of_other_formulas": [{"formula": "Y2RuAu", "space_group": "P4/mmm", "share_of_atoms": 0.667, "formation_energy_eV_per_atom": -0.671, "structure_is_from": "Alexandria"}, {"formula": "Y3Ru2", "space_group": "I4/mmm", "share_of_atoms": 0.208, "formation_energy_eV_per_atom": -0.331, "structure_is_by_analogy": true}, {"formula": "YRu2", "space_group": "P6_3/mmc", "share_of_atoms": 0.125, "formation_energy_eV_per_atom": -0.314, "structure_is_from": "the Materials Project"}], "energy_above_that_mixture_meV_per_atom": 0}, "structure": {"cell": {"a": 3.435, "c": 10.524}, "sites": [["Y", "1a", 0, 0, 0], ["Y", "2g", 0, 0, 0.3171], ["Ru", "2h", 0.5, 0.5, 0.1649], ["Au", "1d", 0.5, 0.5, 0.5]], "relaxed_in": "r²SCAN", "before_relaxation": {"source": "a calculated one from the Alexandria database", "space_group": "P4/mmm", "cell": {"a": 3.433, "c": 10.739}, "sites": [["Y", "1a", 0, 0, 0], ["Y", "2g", 0, 0, 0.3146], ["Ru", "2h", 0.5, 0.5, 0.1642], ["Au", "1d", 0.5, 0.5, 0.5]]}}, "notes_on_the_results": {"notes": ["The relaxed crystal is itself among the listed phases, one from Alexandria.", "No lower state came from starting with parallel or opposed spins."]}, "run_times": {"relaxation_and_ground_state": ["The learned potential PET-MAD, first guess at the structure, which DFT may not use (6 atoms): 11 s on 4 vCPUs (AMD EPYC).", "r²SCAN single point, 11 runs: from 6 s (6 atoms, 256 k-points, light settings) to 87 s (12 atoms, 128 k-points, spin-polarised, light settings) on 4 vCPUs, summing to 3.5 min.", "r²SCAN relaxation, 2 runs (6 atoms, 5 steps): 9 s (324 k-points) and 17 s (726 k-points) on 4 vCPUs (Intel Xeon 6975P-C).", "r²SCAN single point with band energies (6 atoms, 384 k-points, bands at 168 k-points): 13 s on 4 vCPUs (Intel Xeon 6975P-C).", "r²SCAN single point with density of states (6 atoms, 144 k-points, 1,152-point k-mesh for the density of states): 9 s on 4 vCPUs (Intel Xeon 6975P-C).", "r²SCAN+SOC single point with density of states (6 atoms, 144 k-points, 1,152-point k-mesh for the density of states): 16 s on 4 vCPUs (AMD EPYC 9R45).", "Together these used 19 vCPU-minutes."]}}